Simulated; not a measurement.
{"fragment": "SiH4", "formula": "SiH4", "covered_by": "Pt*, 28 in the cell, or 17.7 a nm²", "face": "PtSi(011)", "about": "Part of a network of reactions for the thermal atomic layer deposition of PtSi on itself. The slab was cut from the crystal at rev-vdW-DF2's lattice (a = 5.657, b = 3.626, c = 5.967 Å), and is 8.2 Å thick, with its lowest 50% of atoms held and Si outermost. In rev-vdW-DF2 it had the lowest surface energy of 37 endings of 9 low-index faces that aren't polar, each in its smallest cell, at chemical potentials midway between those of the film's equilibria with its two neighbouring solids. In rev-vdW-DF2's tests of this slab with Cl, CO and an adatom, a finer k-mesh than the energies' moved an energy of adsorption by up to 0.02 eV (1.4%), and more held layers by 0.11 eV (9.7%), where the percentages are of those energies' mean size.", "method": "Plane-wave PAW DFT in our DFT code. rev-vdW-DF2 made the structures and vibrations, from starts that learned potentials proposed, and r²SCAN+rVV10, optB88-vdW and RPBE are single points on those structures. optB88-vdW is close kin to rev-vdW-DF2, so their agreement shows little. RPBE has no dispersion, so it binds large fragments too weakly, to the slab and to each other. A star marks what is adsorbed. Energies are electronic, with no zero-point energy unless they say so. PET-MAD ran with D3 dispersion. The slab is Pt48Si48, with its lowest 48 atoms held, in a cell of 1.58 nm² by 27.5 Å, with a dipole correction. Its k-mesh is 2×2 shifted for structures and 2×2 shifted for energies, which are extrapolated from a Gaussian smearing of 0.2 eV. Each energy had a search for lower electronic states. rev-vdW-DF2's also tested for a magnet, and the other methods have spin only where it found one. In a bond or a structure the slab's atoms are marked (s) and the layer's (l), and z is from the slab's highest atom under the layer alone. Atoms count as bonded within 1.22 times the sum of their covalent radii plus 0.1 Å, and hollows of different stacking aren't told apart. Wavenumbers are with the slab held still, so by the reduced mass the stretch of a bond to one of its atoms is too low, by up to about half where that atom is much the lighter. The layer is held still too, so the stretch of a heavy atom's bond to one of its light atoms can be several times too low. The layer serves as the surface. Its atoms stay near their places in the lowest arrangement found in which all touch the slab, and none of the slab's moves by over about 1.8 Å. Each energy is taken against that layer alone. Whatever the equation names is added to the whole layer. Whether such a layer would form, or last at a process's temperature, isn't tested here.", "the_layer_alone_in_rev-vdW-DF2": {"copies_by_their_bonds": {"Pt to 1 Si": 14, "Pt to 1 Pt and 2 Si": 4, "Pt to 2 Pt and 1 Si": 4, "Pt to 1 Pt and 1 Si": 4, "Pt to 3 Pt and 2 Si": 2}, "contacts_of_bonding_length_between_copies": {"Pt–Pt": 84}, "it_rebuilds_the_face": "It moves atoms of the slab by up to about 1.1 Å."}, "known_errors": ["Against 9 binding energies of H, O and small molecules on Ru, Rh and Ir, derived from measurements, the mean absolute error was 0.33 eV (29% of the mean size) in rev-vdW-DF2, 0.49 (43%) in r²SCAN+rVV10, 0.33 (29%) in optB88-vdW and 0.29 (25%) in RPBE. In rev-vdW-DF2, all of them were too strong. RPBE's error is mostly that of NH₃ and two alkanes, which it binds too weakly or not at all. In rev-vdW-DF2, 7 differences between them of over 0.2 eV (0.61 on average) were 25% off, and 100% had the right sign. So rev-vdW-DF2 missed our pass mark (0.2 eV and 25%, with differences under 50% off and 85% right in sign). Trends between faces are barely tested. No measured case had a halogen, a precursor or a large ligand, or was on Mo or a compound.", "That check is of clean faces. Among spectators only two values were checked, water's binding among O on Ru and CO's barrier to burning among O on Rh (with 0.44 of a layer, against the measured 0.5), and the mean absolute error was 0.18 eV (20% of the mean size) in rev-vdW-DF2, 0.33 (37%) in r²SCAN+rVV10, 0.18 (21%) in optB88-vdW and 0.27 (30%) in RPBE. These are too few for a pass.", "A lower arrangement may exist. A fragment that is no step's reactant has seldom had such a start.", "Of 161 random states and tops on covered faces, a search twice as long from another seed found one lower by over 0.1 eV for 29 (18%), by 1.12 eV at most, and only a higher one for 25. It found one for 1 of the 2 that had none.", "In 14 random cases with no spin in the narrower cells, VASP's r²SCAN+rVV10 gave the saddles' heights over their two ends within 0.008 eV of this program's on average (1.0% of their mean size), and 0.04 eV at worst."], "search": "The learned potential PET-MAD relaxed 32 starts, and then 16 changes to the lowest. The starts brought the free molecule down onto the layer, so a lower form may lie behind a barrier. Another learned potential relaxed the lowest again, with more starts. DFT relaxed 5 of the proposed structures.", "reaction": "SiH4(g) → SiH4*", "its_energy_eV": {"covered": {"rev-vdW-DF2": -0.26, "r²SCAN+rVV10": -0.34, "optB88-vdW": -0.32, "RPBE": 0.2, "range": "0.54 eV, 193% of their mean size (0.08 eV without RPBE)", "signs": "differ, but only by RPBE's"}, "clean": {"rev-vdW-DF2": -0.22, "r²SCAN+rVV10": -0.24, "optB88-vdW": -0.28, "RPBE": 0.13}}, "rise_from_the_clean_face_eV": {"rev-vdW-DF2": -0.04, "r²SCAN+rVV10": -0.11, "optB88-vdW": -0.04, "RPBE": 0.07, "range": "0.18 eV, of values near zero (0.07 eV without RPBE)", "signs": "differ, but only by RPBE's"}, "in_rev-vdW-DF2": {"bonded": "no bond to the slab", "bonded_on_the_clean_face": "no bond to the slab", "bonds_to_the_slab_Å": "none, and the nearest contact is 2.21 Å", "own_bonds_Å": {"Si1–H2": 1.49, "Si1–H3": 1.49, "Si1–H4": 1.49, "Si1–H5": 1.52}, "bader_charge_e": 0.05, "bader_charges_e": {"Si1": 2.6, "H2": -0.65, "H3": -0.64, "H4": -0.65, "H5": -0.61}, "work_function_eV": {"the_layer_alone": 5.58, "with_it": 5.38}, "wavenumbers_cm-1": "36 45 76 92 191 228 837 848 869 916 925 1932 2158 2180 2189", "structure_Å": "Si1 0.00 0.00 4.67; H2 0.25 1.45 4.43; H3 -0.63 -0.22 6.00; H4 1.26 -0.79 4.55; H5 -0.98 -0.50 3.61"}, "doubts": ["Some of these results are doubtful; see the notes after them."], "notes_on_the_results": {"doubts": ["In rev-vdW-DF2 3 of 5 starts of SiH4* didn't stay as they were. The lowest of those became SiH* + 3 H*, 2.78 eV below the given state, which may be short-lived.", "On PET-MAD 29 of 32 starts of SiH4* broke up, so it may split as it lands. Its state is only the lowest that stayed whole."]}, "run_times": ["a search for a fragment's layers with the learned potential PET-MAD (128 atoms): 9,086 s on 16 vCPUs (AMD EPYC).", "anneals by molecular dynamics, and relaxations with a learned potential, and not DFT (124 atoms): 121 s on one shared H100.", "relaxations with a learned potential, and not DFT, 2 runs (124 to 129 atoms): 1 to 9 s each on one shared H100.", "rev-vdW-DF2 relaxation of a slab in our DFT code, 9 runs (124 to 129 atoms): 258 to 2,150 s each on 16 vCPUs (AMD EPYC, Intel Xeon).", "rev-vdW-DF2 single point on a slab in our DFT code, with a search for lower electronic states, 4 runs (124 to 129 atoms): 82 to 1,051 s each on 16 vCPUs (AMD EPYC, Intel Xeon).", "a search for a fragment's poses with the learned potential PET-MAD (129 atoms): 546 s on 16 vCPUs (AMD EPYC).", "r²SCAN+rVV10 single point on a slab in our DFT code, with a search for lower electronic states, 2 runs (124 to 129 atoms): 480 to 641 s each on 16 vCPUs (Intel Xeon).", "optB88-vdW single point on a slab in our DFT code, with a search for lower electronic states, 2 runs (124 to 129 atoms): 150 to 157 s each on 16 vCPUs (Intel Xeon).", "RPBE single point on a slab in our DFT code, with a search for lower electronic states, 2 runs (124 to 129 atoms): 66 to 154 s each on 16 vCPUs (Intel Xeon).", "rev-vdW-DF2 force constants of an adsorbate by finite differences in our DFT code (129 atoms): 1,111 s on 16 vCPUs (Intel Xeon)."]}